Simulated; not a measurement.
{"material": "amorphous SiO₂/largely crystalline HfO₂ with an oxide layer of Th, at 10.9×10¹⁴ cations/cm²", "family": "thinner and thicker dipole layers between amorphous silica and largely crystalline hafnia", "design": {"dopant": "Th", "codopant": null, "share": 50, "cations": 12}, "added_cations_1e14_per_cm2": {"Th": 10.88}, "method": "Learned potentials made this structure. NEP89 quenched the two films, and PET-MAD relaxed them, and then, with every mass set to 25 u, melted the middle of the stack at 5000 K, held it at 3200 K for 4.5 ps, cooled it to 1400 K in 9 ps and then to 100 K, and relaxed it. r²SCAN at 500 eV (PAW, Γ point, dipole correction) then relaxed it for up to 12 steps, towards 0.12 eV/Å. Atoms tagged 0 stayed where the potentials put them, and those tagged 2 moved as one body. The undoped stacks' and crystalline oxides' values were calculated beforehand in the DFT code, with the same PAW files. A threshold shift is the vacuum step of a blank, which is the same stack with a layer of HfO₂, less this stack's. The blank's layer has as many cations as this one. What HSE06 adds to the blank is taken from a blank with eight. No cell was tested for whether bonds still join the silica to the hafnia.", "check_against_measurements": "At this dose the method failed its check. With La, Al and Y, mean shifts from the blank were 0.37 V off, where predicting no shift gives 0.29, though the three came out in the measured order. From the stack with no layer, which wasn't the check's zero, they were 0.20 V off. The measured values were interpolated or scaled from other doses, and the other elements and quantities are unchecked at this one. No measured shift was compared for Th.", "limits": "There is no silicon channel, gate metal or fixed charge, and the layer was put at the interface by hand. The potentials have no explicit long-range electrostatics. PET-MAD's energies favour large dipoles more than r²SCAN's do, so it probably exaggerates differences between layers. The slab's free faces can set its gap. The melt's height is fixed by an assumed volume for each oxide, which the added thickness mostly repeats.", "note": "This is one small glass. Its step scatters from glass to glass by 0.6 to 1.2 V, depending on the layer, so only the mean of many is a prediction. A state's shares are as the DFT code divides it among the atoms, and another division would give other shares.", "zero_of_the_shifts": "The blank only adds HfO₂ to HfO₂, which should shift nothing, yet its vacuum step lies 0.41 ± 0.05 V from that of the stack with no layer, for an unknown cause. So the zero of these shifts is unsure by about that much, and those from the blank were mostly more negative than the measured ones.", "threshold_shift_of_all_cells_V": {"mean": -0.515, "standard_error": 0.069, "cells": 127, "mean_from_the_stack_with_no_layer": -0.105}, "r2SCAN": {"vacuum_step_hafnia_less_silica_eV": -0.725, "slab_gap_eV": 4.246, "highest_filled_state_shares": {"O": 0.93, "Si": 0.0, "Hf": 0.04, "Th": 0.03}, "lowest_empty_state_shares": {"O": 0.4, "Si": 0.0, "Hf": 0.58, "Th": 0.02}, "threshold_shift_V": -0.287, "largest_force_left_eV_per_angstrom": 0.092, "dopants": {"Th": {"effective_coordination_number": 5.95, "oxygen_bond_angstrom": 2.362, "share_of_its_oxygens_on_Si": 0.36, "share_of_its_oxygens_on_Hf": 0.52}}, "Si_O_Si_bridges": 40, "oxygens_on_one_Si": 16, "O_O_bonds": 0}, "structure_from_the_learned_potentials": {"cell_angstrom": [10.5, 10.5, 31.0], "elements": "O O Si O O O O O O Si Si O Si Si Si O O O Si O O O Si O O O Si Si O O Si O O O Si O Si O O Si O O O O O Si O Si O Si Si O O Si Si Si O O O O O Si O O O O Si Si O O O O Hf O O Hf Hf O O Hf O O O Hf O O O O O O O O O Hf O O O Hf Hf O O Hf O Hf O O Hf O Hf O Hf O O O Hf O Hf Hf O O O O O Hf Hf O Hf Hf Hf Hf O O O O O O Hf O O O O Hf O O Th Th Th O Th O O O Th Th O Th O O Th Th O Th O O O Th O O O O O O O O O O O O Th O", "tags": "011110111000001011111011111000010110111000100010011000110110111011010101211221211111222112112222112221111222212121111222221121121111112211222222111111111111111111111111111111111111", "positions_angstrom": [[4.499, 5.243, 8.0], [1.903, 3.169, 9.915], [1.385, 5.106, 15.825], [8.847, 2.705, 14.231], [10.319, 6.873, 12.813], [5.368, 9.921, 7.83], [7.714, 6.362, 17.177], [8.751, 0.148, 10.173], [8.363, 5.569, 11.157], [0.792, 3.009, 8.651], [7.914, 2.068, 6.376], [8.447, 5.785, 8.51], [2.76, 0.124, 5.636], [0.438, 2.083, 5.866], [7.824, 6.393, 9.885], [2.792, 8.955, 5.223], [6.04, 7.51, 12.922], [8.292, 7.965, 9.851], [1.312, 6.775, 12.226], [6.166, 6.324, 9.793], [1.822, 7.845, 11.101], [0.823, 3.657, 5.481], [2.716, 9.217, 11.077], [6.03, 1.179, 9.799], [8.634, 9.024, 12.252], [7.921, 2.53, 11.021], [0.817, 0.917, 12.589], [3.788, 9.513, 8.024], [1.086, 4.467, 7.932], [6.609, 2.054, 5.371], [2.963, 7.455, 6.054], [6.422, 9.354, 10.951], [4.731, 3.863, 5.746], [5.551, 2.179, 12.081], [5.063, 5.171, 9.519], [4.02, 1.155, 5.218], [2.572, 4.235, 10.99], [5.416, 5.681, 16.033], [8.198, 0.22, 15.178], [8.201, 5.135, 7.053], [9.337, 1.757, 5.623], [6.716, 5.608, 6.484], [10.223, 0.253, 13.609], [8.079, 3.522, 7.081], [2.84, 0.066, 7.255], [6.01, 0.874, 8.246], [5.796, 3.774, 9.928], [5.057, 2.26, 5.904], [9.622, 5.495, 6.282], [9.208, 1.686, 10.47], [6.323, 2.47, 10.71], [3.342, 8.028, 7.531], [1.396, 0.926, 5.176], [5.08, 5.308, 6.471], [4.646, 2.999, 13.135], [5.622, 8.976, 12.311], [7.493, 1.018, 7.567], [10.374, 1.79, 11.591], [6.108, 9.924, 13.519], [1.676, 6.366, 6.07], [3.692, 5.265, 10.394], [9.378, 1.229, 14.698], [9.853, 2.654, 9.335], [4.261, 6.503, 5.673], [3.295, 9.579, 9.607], [4.007, 9.02, 12.062], [0.707, 5.04, 6.42], [8.054, 9.268, 10.783], [0.707, 1.94, 7.448], [1.371, 5.211, 11.595], [5.08, 1.998, 7.517], [9.993, 8.589, 15.489], [9.102, 4.662, 24.285], [5.75, 4.885, 22.124], [2.953, 8.839, 19.463], [3.85, 2.076, 25.39], [7.35, 2.077, 25.393], [10.418, 1.288, 15.971], [5.599, 6.025, 25.766], [2.892, 10.434, 18.169], [8.992, 6.972, 21.477], [0.992, 7.383, 20.942], [9.004, 4.579, 22.235], [0.212, 5.67, 21.651], [0.346, 8.799, 24.009], [9.103, 3.22, 25.814], [3.85, 8.798, 24.006], [3.117, 4.788, 19.284], [3.9, 6.824, 20.885], [3.854, 6.077, 23.807], [1.432, 9.059, 17.447], [9.7, 2.13, 21.065], [7.344, 8.797, 24.008], [9.095, 9.911, 24.292], [7.348, 6.078, 23.807], [9.096, 0.777, 25.765], [8.814, 1.237, 18.243], [3.808, 4.866, 21.176], [5.598, 9.915, 24.295], [7.355, 3.548, 23.999], [2.099, 3.218, 25.808], [0.563, 0.734, 21.668], [1.919, 2.117, 21.509], [7.977, 2.927, 21.479], [4.647, 2.981, 20.888], [0.35, 6.079, 23.806], [5.603, 4.665, 24.284], [5.599, 0.78, 25.771], [0.347, 7.322, 25.395], [6.116, 8.046, 21.96], [3.849, 7.323, 25.395], [6.943, 1.329, 20.691], [9.094, 8.466, 25.82], [5.22, 10.323, 22.118], [4.069, 4.708, 17.43], [2.032, 4.835, 22.118], [7.038, 6.395, 21.717], [0.348, 2.075, 25.389], [2.098, 6.023, 25.762], [3.852, 3.547, 23.997], [2.098, 0.776, 25.762], [0.346, 0.828, 23.806], [8.991, 4.155, 17.468], [7.028, 9.866, 21.129], [7.345, 7.322, 25.396], [1.562, 1.417, 18.027], [3.744, 1.403, 21.703], [2.098, 9.91, 24.29], [8.66, 5.709, 18.797], [4.076, 8.764, 21.145], [8.141, 9.252, 19.5], [9.057, 9.861, 22.029], [2.343, 10.034, 22.11], [4.008, 8.116, 15.266], [3.856, 0.828, 23.808], [2.098, 8.466, 25.818], [9.832, 8.567, 20.485], [0.391, 10.196, 19.981], [7.346, 0.828, 23.809], [0.35, 3.548, 23.995], [5.595, 8.469, 25.824], [2.102, 4.662, 24.284], [9.099, 6.025, 25.764], [5.601, 3.222, 25.81], [5.689, 2.03, 18.728], [9.291, 9.855, 17.34], [10.358, 2.746, 18.663], [0.501, 4.662, 14.578], [9.443, 4.663, 12.905], [1.734, 10.345, 11.761], [6.977, 6.468, 19.686], [7.113, 8.922, 16.419], [5.968, 7.744, 17.972], [8.283, 8.188, 14.19], [2.321, 6.939, 13.492], [1.856, 6.967, 18.787], [3.91, 6.777, 17.841], [3.88, 2.654, 17.325], [5.634, 0.328, 15.496], [4.479, 6.272, 14.094], [2.995, 4.742, 15.492], [2.189, 2.212, 15.697], [6.541, 2.11, 16.513], [4.284, 2.018, 14.361], [5.868, 4.204, 18.074], [1.847, 8.632, 15.278], [5.516, 4.237, 13.711], [2.955, 0.101, 15.965], [1.22, 4.057, 17.073], [4.942, 10.44, 17.61], [3.849, 0.736, 19.844], [1.359, 6.615, 16.384], [8.139, 5.77, 14.292], [5.598, 9.114, 19.816], [1.649, 1.886, 13.528], [7.94, 3.902, 19.867], [0.031, 5.028, 19.735], [9.879, 7.476, 18.712], [7.27, 4.291, 15.995], [3.354, 3.579, 12.266]]}, "structure_after_r2SCAN": {"cell_angstrom": [10.5, 10.5, 31.0], "elements": "O O Si O O O O O O Si Si O Si Si Si O O O Si O O O Si O O O Si Si O O Si O O O Si O Si O O Si O O O O O Si O Si O Si Si O O Si Si Si O O O O O Si O O O O Si Si O O O O Hf O O Hf Hf O O Hf O O O Hf O O O O O O O O O Hf O O O Hf Hf O O Hf O Hf O O Hf O Hf O Hf O O O Hf O Hf Hf O O O O O Hf Hf O Hf Hf Hf Hf O O O O O O Hf O O O O Hf O O Th Th Th O Th O O O Th Th O Th O O Th Th O Th O O O Th O O O O O O O O O O O O Th O", "tags": "011110111000001011111011111000010110111000100010011000110110111011010101211221211111222112112222112221111222212121111222221121121111112211222222111111111111111111111111111111111111", "positions_angstrom": [[4.499, 5.243, 8.0], [1.924, 3.145, 9.883], [1.383, 5.09, 15.766], [8.799, 2.694, 14.128], [10.324, 6.835, 12.764], [5.368, 9.921, 7.83], [7.677, 6.368, 17.124], [8.757, 0.151, 10.181], [8.333, 5.572, 11.131], [0.792, 3.009, 8.651], [7.914, 2.068, 6.376], [8.447, 5.785, 8.51], [2.76, 0.124, 5.636], [0.438, 2.083, 5.866], [7.814, 6.414, 9.871], [2.792, 8.955, 5.223], [6.021, 7.461, 12.831], [8.296, 7.978, 9.825], [1.308, 6.753, 12.168], [6.156, 6.346, 9.77], [1.819, 7.817, 11.035], [0.823, 3.657, 5.481], [2.702, 9.197, 11.043], [6.036, 1.184, 9.79], [8.599, 8.985, 12.252], [7.927, 2.542, 11.007], [0.805, 0.904, 12.534], [3.788, 9.513, 8.024], [1.086, 4.467, 7.932], [6.609, 2.054, 5.371], [2.963, 7.455, 6.054], [6.413, 9.352, 10.904], [4.731, 3.863, 5.746], [5.556, 2.16, 12.058], [5.071, 5.176, 9.515], [4.02, 1.155, 5.218], [2.58, 4.22, 10.957], [5.414, 5.636, 15.99], [8.167, 0.241, 15.134], [8.201, 5.135, 7.053], [9.337, 1.757, 5.623], [6.716, 5.608, 6.484], [10.17, 0.271, 13.515], [8.079, 3.522, 7.081], [2.84, 0.066, 7.255], [6.01, 0.874, 8.246], [5.809, 3.781, 9.915], [5.057, 2.26, 5.904], [9.622, 5.495, 6.282], [9.207, 1.694, 10.451], [6.327, 2.475, 10.701], [3.342, 8.028, 7.531], [1.396, 0.926, 5.176], [5.08, 5.308, 6.471], [4.636, 2.993, 13.095], [5.617, 8.943, 12.259], [7.493, 1.018, 7.567], [10.398, 1.831, 11.54], [6.113, 9.863, 13.481], [1.676, 6.366, 6.07], [3.697, 5.263, 10.384], [9.337, 1.23, 14.617], [9.839, 2.666, 9.308], [4.261, 6.503, 5.673], [3.287, 9.591, 9.588], [3.996, 9.018, 12.022], [0.707, 5.04, 6.42], [8.051, 9.264, 10.784], [0.707, 1.94, 7.448], [1.369, 5.19, 11.537], [5.08, 1.998, 7.517], [9.978, 8.632, 15.443], [9.08, 4.646, 24.219], [5.733, 4.862, 22.061], [2.961, 8.808, 19.383], [3.829, 2.059, 25.324], [7.329, 2.06, 25.326], [10.401, 1.33, 15.861], [5.578, 6.008, 25.699], [2.857, 10.421, 18.101], [8.965, 6.924, 21.397], [0.969, 7.357, 20.878], [9.002, 4.547, 22.179], [0.193, 5.645, 21.59], [0.325, 8.782, 23.943], [9.081, 3.204, 25.748], [3.828, 8.782, 23.94], [3.077, 4.77, 19.242], [3.91, 6.795, 20.834], [3.833, 6.06, 23.74], [1.431, 9.024, 17.376], [9.668, 2.11, 21.01], [7.323, 8.78, 23.941], [9.073, 9.894, 24.226], [7.327, 6.062, 23.74], [9.074, 0.76, 25.698], [8.789, 1.255, 18.199], [3.784, 4.838, 21.115], [5.576, 9.898, 24.229], [7.333, 3.532, 23.932], [2.078, 3.201, 25.742], [0.528, 0.71, 21.599], [1.878, 2.088, 21.387], [7.945, 2.928, 21.422], [4.622, 2.947, 20.842], [0.329, 6.062, 23.739], [5.581, 4.648, 24.217], [5.577, 0.763, 25.705], [0.325, 7.305, 25.329], [6.104, 8.037, 21.911], [3.827, 7.306, 25.329], [6.931, 1.318, 20.635], [9.073, 8.45, 25.753], [5.194, 10.309, 22.047], [4.035, 4.653, 17.398], [2.013, 4.812, 22.057], [6.999, 6.382, 21.64], [0.327, 2.058, 25.322], [2.076, 6.006, 25.695], [3.831, 3.53, 23.93], [2.077, 0.759, 25.696], [0.325, 0.811, 23.739], [8.976, 4.177, 17.434], [7.006, 9.852, 21.053], [7.323, 7.306, 25.33], [1.484, 1.375, 17.958], [3.7, 1.372, 21.622], [2.076, 9.893, 24.224], [8.622, 5.742, 18.746], [4.068, 8.737, 21.073], [8.135, 9.245, 19.434], [9.046, 9.821, 21.977], [2.318, 10.024, 22.048], [4.013, 8.123, 15.23], [3.834, 0.811, 23.741], [2.076, 8.449, 25.751], [9.804, 8.539, 20.439], [0.372, 10.158, 19.917], [7.324, 0.812, 23.742], [0.329, 3.531, 23.928], [5.574, 8.453, 25.758], [2.08, 4.645, 24.217], [9.077, 6.008, 25.697], [5.579, 3.206, 25.744], [5.673, 1.991, 18.678], [9.306, 9.878, 17.304], [10.332, 2.771, 18.634], [0.505, 4.584, 14.534], [9.45, 4.625, 12.834], [1.693, 10.307, 11.707], [6.927, 6.495, 19.62], [7.094, 8.894, 16.321], [5.888, 7.749, 17.867], [8.218, 8.127, 14.202], [2.328, 6.932, 13.419], [1.832, 6.954, 18.716], [3.865, 6.718, 17.755], [3.833, 2.602, 17.289], [5.624, 0.324, 15.428], [4.472, 6.266, 14.077], [2.987, 4.722, 15.428], [2.152, 2.193, 15.637], [6.513, 2.11, 16.466], [4.278, 2.022, 14.327], [5.812, 4.173, 18.075], [1.817, 8.64, 15.194], [5.5, 4.25, 13.624], [2.912, 0.099, 15.889], [1.241, 4.08, 17.05], [4.931, 10.386, 17.532], [3.818, 0.726, 19.759], [1.332, 6.612, 16.276], [8.145, 5.712, 14.25], [5.591, 9.114, 19.755], [1.685, 1.829, 13.459], [7.911, 3.913, 19.825], [0.005, 5.009, 19.678], [9.876, 7.468, 18.649], [7.269, 4.282, 15.959], [3.337, 3.548, 12.227]]}, "run_times": ["melt and quench of 2 cells with the learned potential PET-MAD, 64 runs (180 atoms): 2,198 to 5,347 s each on 4 vCPUs (AMD EPYC, Intel Xeon).", "r²SCAN relaxation, 127 runs (180 atoms): 214 to 1,680 s each on 16 vCPUs (AMD EPYC, Intel Xeon).", "HSE06 single point, 4 runs (180 atoms): 546 to 1,137 s each on 16 vCPUs (AMD EPYC, Intel Xeon)."]}